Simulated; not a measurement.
{"material": "HfO2 with Gd on 6.25% of the cation sites and compensating vacancies on 1.56% of the O sites, as a (111) film at +3% biaxial strain", "series": ["Fluorite oxides with 2 Gd on cation sites and 1 anion vacancy, in a cell of 32 formula units, as a (111) film at +3% strain: the host changes", "HfO2 with 2 X on cation sites and 1 anion vacancy, in a cell of 32 formula units, as a (111) film at +3% strain: the element X changes", "HfO2 with 2 Gd on cation sites and 1 anion vacancy, in a cell of 32 formula units, as a (111) film: the strain changes"], "method": "Plane-wave PAW DFT in our DFT code, with static nuclei, in a neutral periodic cell of 32 formula units, Hf30Gd2O63. Structures were searched with the learned potential PET-MAD, which also proposed the steps, and relaxed on r²SCAN+rVV10's forces at the k-point (¼, ¼, ¼). Values in r²SCAN, PBEsol and LDA are each relaxed again in that functional, on its own lattice, and HSE06's are single points on the r²SCAN+rVV10 structures. Energies, gaps and charges are taken on four k-points that include Γ, after a search for lower electronic states, which also tries spin in the main method, and in the others if the gap is narrow. A gap is between the last filled and the first empty level there, a defect's included. The smooth cutoff is centred at 570 eV, or 510 eV in HSE06. The film is a bulk cell with no surfaces, whose plane is held at this strain from the same composition's stress-free polar phase (positive is tensile). It can stretch and shear out of that plane. The polar phase's long axis is a, its polar and spacer layers alternate along b, and its polar axis is c. Space groups are those of the pure oxides. The starting state was tested for a plateau by relaxing its atoms further, towards 0.001 eV/Å, and then its cell if they moved, and any fall of over 0.5 meV per formula unit was kept. The reversed states and any minimum on a route weren't tested so. The cations are in one fixed quasi-random arrangement. The 4f shell of Gd is held in the core. Coordinations are Hoppe's effective ones, with their weighted bond lengths. The dopants' and vacancies' sites aren't searched again in the reversed state, so it can differ in energy. Uniform reversal is a climbing elastic band on which the rows of anions along c are held in step, as is the ions' net shift along a and b. The atoms are otherwise free. A barrier is its top over the starting state. That top wasn't tested for a second unstable direction, so a lower way may lie beside it. The polarisation is half the charge that a reversal moves along c, by Berry phases. Those phases, and the images' and the reversed state's energies, are at (¼, ¼, ¼). The steepest slope is the field along c at which the band's own path would run downhill throughout. Nothing is relaxed in a field, so it only estimates the intrinsic coercive field. Real films switch by nuclei and moving walls, at lower fields. The free path holds no atoms, and its barrier depends on the cell's size. It was searched with PET-MAD, on which its way between the saddles rests. The other methods have only the saddle that is highest in the main one.", "known_errors": ["The checks against measurements give mean differences, for r²SCAN+rVV10 unless another method is named. Our marks were set beforehand. A value's is in brackets, and changes between compositions or stresses have to be within 50% of their size, with 80% going the right way.", "The polarisation by the tetragonal route, against spontaneous ones inferred from Y-doped HfO2 films: 12% off on 3 values (mark 20%). This met our marks.", "That polarisation, against √3 times the remanent one of (111) HfO2 films with Ce, Y or Zr: 2.1 times as large on 5 values (mark 20%); the changes are 46% off; 2 of 2 go the right way. This missed our marks. A remanent value counts only the part of a film that is polar and switches.", "The steepest slope of a uniform reversal's energy against its polarisation, on the route where it's least, against the coercive fields along c of (111) HfO2 films with Ce, Y or Zr: 7.7 times as large on 5 values (mark 50%). This missed our marks. Films switch by nuclei and moving walls.", "Barriers have no measured values. Other dopants weren't checked, nor the effects of vacancies or strain.", "VASP's r²SCAN+rVV10 differs by 4% on 22 barriers (of 74 meV per formula unit on average).", "In undoped crystals, on 24 barriers (of 106 meV per formula unit on average), the differences from the RPA are 5% for r²SCAN+rVV10, 7% for r²SCAN, 5% for PBEsol, 9% for LDA and 12% for HSE06.", "The free path is searched twice, the second time harder, and the lower sound one is kept. ", "Our DFT code warns that the Berry phases' mesh is coarse, but 2×2×4 k-points changed 15 polarisations by 0.3% at most.", "Another quasi-random arrangement of the dopants changed 48 uniform barriers by 11% on average, and 37 meV per formula unit at most."], "starting_state": {"r²SCAN+rVV10": {"a_b_c_A": [5.317, 5.107, 5.121], "angles_deg": [92.1, 92.2, 91.9], "volume_per_cation_site_A3": 34.69, "by_element": {"Gd": {"coordination": 6.5, "bond_A": 2.318, "bader_charge_e": 2.21}, "Hf": {"coordination": 6.4, "bond_A": 2.136, "bader_charge_e": 2.73}, "O": {"coordination": 3.3, "bond_A": 2.144, "bader_charge_e": -1.37}}, "mean_anion_shifts_from_fluorite_A": {"tetragonal_along_a": 0.363, "polar_along_c": 0.225, "antipolar_along_c": 0.241}, "mean_stress_in_the_plane_GPa": 8.4}, "gap_eV": {"r²SCAN+rVV10": 3.94, "HSE06": 5.06}}, "uniform_reversal": {"by the tetragonal structure": {"motion": "The threefold oxygens go back through their fluorite sites, and the same layers end polar.", "barrier_meV_per_formula_unit": {"r²SCAN+rVV10": 36.5, "r²SCAN": 31.2, "PBEsol": 31.4, "LDA": 34.3, "HSE06": 35.6}, "polarisation_uC_per_cm2": {"r²SCAN+rVV10": 38.9, "r²SCAN": 34.5, "PBEsol": 39.0, "LDA": 42.8}, "steepest_slope_as_a_field_there_and_back_MV_per_cm": {"r²SCAN+rVV10": [15.4, 4.7], "r²SCAN": [16.8, 3.6], "PBEsol": [17.9, 3.7], "LDA": [17.0, 5.6]}, "reversed_state's_energy_meV_per_formula_unit": {"r²SCAN+rVV10": 17.0, "r²SCAN": 16.9, "PBEsol": 14.9, "LDA": 14.8}, "r²SCAN+rVV10": {"tetragonal_minimum": "none, so the band may pass by other structures", "polarisation_normal_to_the_film_uC_per_cm2": 21.9, "anions'_mean_travel_against_the_cations_A": 0.447, "effective_charge_of_an_anion_over_that_travel_e": -1.92, "images": {"charge_switched_uC_per_cm2": [0.0, 7.0, 15.5, 25.9, 33.8, 39.1, 41.0, 42.3, 47.7, 55.4, 63.8, 71.4, 77.8], "energy_meV_per_formula_unit": [0.0, 5.2, 13.2, 17.6, 20.4, 21.4, 21.9, 28.9, 36.2, 33.5, 28.5, 21.2, 17.0], "largest_force_left_eV_per_A": 0.08}}, "top": {"r²SCAN+rVV10": {"a_b_c_A": [5.283, 5.135, 5.088], "angles_deg": [92.2, 93.0, 92.0], "volume_per_cation_site_A3": 34.41, "by_element": {"Gd": {"coordination": 6.8, "bond_A": 2.303, "bader_charge_e": 2.21}, "Hf": {"coordination": 6.1, "bond_A": 2.119, "bader_charge_e": 2.73}, "O": {"coordination": 3.1, "bond_A": 2.128, "bader_charge_e": -1.37}}, "mean_anion_shifts_from_fluorite_A": {"tetragonal_along_a": 0.324, "polar_along_c": -0.048, "antipolar_along_c": -0.118}, "mean_stress_in_the_plane_GPa": 3.4}, "gap_eV": {"r²SCAN+rVV10": 3.93, "HSE06": 5.05}}}, "with the layers changing roles": {"motion": "The spacer layers turn polar as the polar ones turn into spacers. Halfway is the Pbcn structure, or the tetragonal one where the antipolar shift vanishes.", "no_band_to_a_reversed_state": "In r²SCAN+rVV10 the reversed state distorted past our own limits for counting it as that phase, or changed its variant. It ended 0.35 Å rms from the pure polar phase, with 7 atoms over 0.7 Å from its sites, and 42% of the way to the monoclinic phase."}, "across the cation planes": {"motion": "The threefold oxygens go on through a plane of cations, by the Pbcm structure. That moves charge the opposite way to the other two routes.", "barrier_meV_per_formula_unit": {"r²SCAN+rVV10": 180.3, "r²SCAN": 193.8, "PBEsol": 178.8, "LDA": 178.1, "HSE06": 207.2}, "polarisation_uC_per_cm2": {"r²SCAN+rVV10": 74.0, "r²SCAN": 76.9, "PBEsol": 74.2, "LDA": 72.9}, "steepest_slope_as_a_field_there_and_back_MV_per_cm": {"r²SCAN+rVV10": [20.5, 18.8], "r²SCAN": [20.5, 19.2], "PBEsol": [20.5, 19.1], "LDA": [22.2, 20.7]}, "reversed_state's_energy_meV_per_formula_unit": {"r²SCAN+rVV10": -3.2, "r²SCAN": -2.5, "PBEsol": -4.1, "LDA": -5.0}, "r²SCAN+rVV10": {"polarisation_normal_to_the_film_uC_per_cm2": 41.6, "anions'_mean_travel_against_the_cations_A": 0.8, "effective_charge_of_an_anion_over_that_travel_e": -2.04, "images": {"charge_switched_uC_per_cm2": [0.0, 8.8, 20.4, 34.5, 52.2, 72.4, 92.4, 110.8, 126.2, 138.8, 148.1], "energy_meV_per_formula_unit": [0.0, 9.4, 48.4, 108.6, 159.8, 179.9, 160.8, 113.5, 54.6, 9.3, -3.2], "largest_force_left_eV_per_A": 0.06}}, "top": {"r²SCAN+rVV10": {"a_b_c_A": [5.353, 5.047, 5.07], "angles_deg": [93.4, 92.3, 92.2], "volume_per_cation_site_A3": 34.13, "by_element": {"Gd": {"coordination": 6.1, "bond_A": 2.324, "bader_charge_e": 2.2}, "Hf": {"coordination": 6.0, "bond_A": 2.127, "bader_charge_e": 2.71}, "O": {"coordination": 3.1, "bond_A": 2.124, "bader_charge_e": -1.36}}, "mean_anion_shifts_from_fluorite_A": {"tetragonal_along_a": 0.339, "polar_along_c": 0.609, "antipolar_along_c": 0.606}, "mean_stress_in_the_plane_GPa": 9.9}, "gap_eV": {"r²SCAN+rVV10": 3.96, "HSE06": 4.98}}}}, "easiest_uniform_route": {"r²SCAN+rVV10": "by the tetragonal structure", "r²SCAN": "by the tetragonal structure", "PBEsol": "by the tetragonal structure", "LDA": "by the tetragonal structure", "HSE06": "by the tetragonal structure"}, "lowest_free_path_found": {"search": "PET-MAD relaxed 8 paths, towards 2 reversed states. The one that was kept, by its r²SCAN+rVV10 top, began as the route by the tetragonal structure, taken as a moving front. It has 3 high summits in PET-MAD, of which r²SCAN+rVV10 refined 2.", "barrier_meV_per_formula_unit": {"r²SCAN+rVV10": 23.5, "r²SCAN": 21.2, "PBEsol": 20.3, "LDA": 20.6, "HSE06": 24.5}, "r²SCAN+rVV10": {"barrier_eV_per_cell": 0.75, "barrier_over_the_lowest_uniform_one": 0.64, "rows_of_oxygen_at_the_top": {"under a fifth of the way": 0, "on their way": 3, "over four fifths of the way": 5}}, "top": {"r²SCAN+rVV10": {"a_b_c_A": [5.306, 5.114, 5.095], "angles_deg": [92.3, 92.6, 92.0], "volume_per_cation_site_A3": 34.48, "by_element": {"Gd": {"coordination": 6.6, "bond_A": 2.301, "bader_charge_e": 2.21}, "Hf": {"coordination": 6.2, "bond_A": 2.123, "bader_charge_e": 2.73}, "O": {"coordination": 3.2, "bond_A": 2.133, "bader_charge_e": -1.37}}, "mean_anion_shifts_from_fluorite_A": {"tetragonal_along_a": 0.342, "polar_along_c": -0.131, "antipolar_along_c": -0.159}, "mean_stress_in_the_plane_GPa": 4.9}, "gap_eV": {"r²SCAN+rVV10": 4.04, "HSE06": 5.16}}}, "changes": {"from": "HfO2 with Gd on 6.25% of the cation sites and compensating vacancies on 1.56% of the O sites, as a (111) film at 0% biaxial strain", "the barrier to uniform reversal by the tetragonal structure, in meV per formula unit": {"r²SCAN+rVV10": -22.8, "r²SCAN": -26.9, "PBEsol": -23.8, "LDA": -20.6, "HSE06": -18.0, "methods_agree_on_the_sign": "yes"}, "the barrier to uniform reversal across the cation planes, in meV per formula unit": {"r²SCAN+rVV10": 19.8, "r²SCAN": 22.3, "PBEsol": 18.2, "LDA": 18.7, "HSE06": 21.4, "methods_agree_on_the_sign": "yes"}, "the barrier on the lowest free path found, in meV per formula unit": {"r²SCAN+rVV10": -24.8, "r²SCAN": -25.8, "PBEsol": -24.1, "LDA": -22.2, "HSE06": -19.8, "methods_agree_on_the_sign": "yes"}, "the polarisation that reverses by the tetragonal structure, in μC/cm²": {"r²SCAN+rVV10": -10.2, "r²SCAN": -12.8, "PBEsol": -10.4, "LDA": -8.8, "methods_agree_on_the_sign": "yes"}, "the polarisation that reverses across the cation planes, in μC/cm²": {"r²SCAN+rVV10": 7.1, "r²SCAN": 8.7, "PBEsol": 7.3, "LDA": 6.1, "methods_agree_on_the_sign": "yes"}}, "r²SCAN+rVV10_structure_at_the_top_by_the_tetragonal_structure": {"cell_A": [[10.561, -0.111, -0.285], [-0.256, 10.263, -0.285], [-0.256, -0.111, 10.172]], "fractional_positions": {"Gd": "0.9840 0.0050 0.0245; 0.2525 0.5016 0.2752", "Hf": "0.9923 0.0013 0.5246; 0.0212 0.2436 0.2731; 0.0029 0.2643 0.7689; 0.9879 0.5118 0.0271; 0.9968 0.4979 0.5237; 0.0201 0.7461 0.2726; 0.0059 0.7560 0.7662; 0.2518 0.9909 0.2712; 0.2574 0.9833 0.7574; 0.2256 0.2330 0.0092; 0.2433 0.2297 0.5268; 0.2596 0.4867 0.7623; 0.2329 0.7458 0.0158; 0.2454 0.7317 0.5279; 0.4774 0.0163 0.0242; 0.4948 0.0127 0.5231; 0.5178 0.2498 0.2763; 0.5130 0.2662 0.7618; 0.4990 0.5195 0.0108; 0.4979 0.5135 0.5220; 0.5138 0.7497 0.2721; 0.5105 0.7702 0.7581; 0.7498 0.9972 0.2615; 0.7587 0.9926 0.7538; 0.7302 0.2418 0.0209; 0.7520 0.2370 0.5159; 0.7531 0.4993 0.2576; 0.7601 0.4950 0.7588; 0.7330 0.7519 0.0114; 0.7531 0.7335 0.5112", "O": "0.1485 0.1239 0.1544; 0.1025 0.1036 0.3966; 0.1467 0.1108 0.6491; 0.0830 0.1443 0.8988; 0.0989 0.3670 0.1334; 0.1691 0.3460 0.3922; 0.1046 0.3642 0.6358; 0.1604 0.3772 0.8864; 0.1415 0.6248 0.1395; 0.1060 0.6119 0.4014; 0.1491 0.6125 0.6519; 0.0774 0.6372 0.9024; 0.0984 0.8649 0.1424; 0.1825 0.8489 0.3804; 0.1030 0.8603 0.6252; 0.1557 0.8700 0.8770; 0.3893 0.1690 0.1361; 0.3550 0.1313 0.3988; 0.3960 0.1242 0.6536; 0.3236 0.1071 0.9030; 0.4276 0.3944 0.3640; 0.3584 0.3741 0.6274; 0.4052 0.3770 0.8871; 0.3991 0.6205 0.1435; 0.3701 0.6475 0.4062; 0.3977 0.6229 0.6526; 0.3308 0.6180 0.9018; 0.3351 0.8995 0.1200; 0.4275 0.8997 0.3654; 0.3590 0.8736 0.6277; 0.4076 0.8812 0.8766; 0.6350 0.1204 0.1494; 0.6049 0.1162 0.4005; 0.6476 0.1330 0.6519; 0.5708 0.1443 0.9061; 0.5780 0.3761 0.1303; 0.6812 0.3510 0.3679; 0.6059 0.3789 0.6240; 0.6587 0.3784 0.8780; 0.6485 0.6269 0.1434; 0.6088 0.6116 0.3934; 0.6504 0.6311 0.6477; 0.5814 0.6428 0.8953; 0.5807 0.8706 0.1269; 0.6758 0.8497 0.3696; 0.6042 0.8806 0.6242; 0.6563 0.8789 0.8748; 0.8790 0.1458 0.1569; 0.8510 0.1100 0.4064; 0.8980 0.1263 0.6498; 0.8242 0.1316 0.8934; 0.8344 0.3951 0.1153; 0.9228 0.3719 0.3796; 0.8561 0.3769 0.6295; 0.9107 0.3941 0.8728; 0.8958 0.6335 0.1516; 0.8566 0.6129 0.3998; 0.8980 0.6237 0.6452; 0.8309 0.6243 0.9011; 0.8306 0.8869 0.1261; 0.9245 0.8749 0.3749; 0.8515 0.8807 0.6165; 0.8956 0.8766 0.8606"}}, "run_times": ["tighter r²SCAN+rVV10 relaxations of the phases in our DFT code, 7 runs (95 atoms): 63 to 88 s each on 8 vCPUs (AMD EPYC, AMD EPYC 9755).", "one route's r²SCAN+rVV10 relaxations and elastic bands in our DFT code, with starts and steps from PET-MAD, 3 runs (95 atoms): 492 to 1,385 s each on 8 vCPUs (AMD EPYC 9755, Intel Xeon 6975P-C).", "a search for paths with PET-MAD, and its r²SCAN+rVV10 saddles in our DFT code, 2 runs (95 atoms): 1,566 to 2,109 s each on 16 vCPUs (Intel Xeon 6975P-C, Intel Xeon Platinum 8259CL).", "r²SCAN+rVV10 single points in our DFT code, with a search for lower electronic states and Bader charges (95 atoms): 2,128 s on 8 vCPUs (AMD EPYC 9755).", "the phases, bands and saddle relaxed again in r²SCAN, in our DFT code, with steps from PET-MAD (95 atoms): 1,896 s on 8 vCPUs (AMD EPYC 9755).", "tighter r²SCAN relaxations of the phases in our DFT code (95 atoms): 360 s on 8 vCPUs (AMD EPYC 9755).", "r²SCAN single points in our DFT code, with a search for lower electronic states (95 atoms): 1,217 s on 8 vCPUs (AMD EPYC 9755).", "the phases, bands and saddle relaxed again in PBEsol, in our DFT code, with steps from PET-MAD (95 atoms): 1,715 s on 8 vCPUs (AMD EPYC 9755).", "tighter PBEsol relaxations of the phases in our DFT code (95 atoms): 322 s on 8 vCPUs (AMD EPYC 9755).", "PBEsol single points in our DFT code, with a search for lower electronic states (95 atoms): 655 s on 8 vCPUs (AMD EPYC 9755).", "the phases, bands and saddle relaxed again in LDA, in our DFT code, with steps from PET-MAD (95 atoms): 1,699 s on 8 vCPUs (AMD EPYC 9755).", "tighter LDA relaxations of the phases in our DFT code (95 atoms): 243 s on 8 vCPUs (Intel Xeon 6975P-C).", "LDA single points in our DFT code, with a search for lower electronic states (95 atoms): 740 s on 8 vCPUs (Intel Xeon 6975P-C).", "HSE06 single points in our DFT code, with a search for lower electronic states (95 atoms): 85 s on one H100.", "r²SCAN+rVV10 single points in our DFT code, with a search for lower electronic states and Berry phases (95 atoms): 2,049 s on 8 vCPUs (AMD EPYC 9755).", "r²SCAN single points in our DFT code, with a search for lower electronic states and Berry phases (95 atoms): 2,370 s on 8 vCPUs (AMD EPYC 9755).", "PBEsol single points in our DFT code, with a search for lower electronic states and Berry phases (95 atoms): 1,023 s on 8 vCPUs (AMD EPYC 9755).", "LDA single points in our DFT code, with a search for lower electronic states and Berry phases (95 atoms): 1,036 s on 8 vCPUs (AMD EPYC 9755)."]}